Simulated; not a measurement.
{"formula": "TlFeBr3", "space_group": "Pnma", "property": "lattice thermal conductivity", "of": {"temperature_K": 600}, "method": {"name": "the phonons' Boltzmann equation with three-phonon, four-phonon and isotope scattering but none by spins, and wave-like tunnelling between branches, on forces from r²SCAN+U+rVV10", "program": "The DFT code, phono3py 4.13 and FourPhonon 1.3, with our own scripts for the force constants", "known_error": "In our tests near 300 K, some in PBEsol, crystals that were too anharmonic for this method or had imaginary modes came out at 0.3 to 4 times the measured value."}, "notes": ["The crystal is taken as perfectly ordered, and any mixing of its elements on one kind of site, as in a solid solution, would usually lower the conductivity, and greatly if their masses differ widely.", "The forces are those of the antiferromagnetic state that was calculated, at 0 K. Heat that the spins carry is left out, and so is their scattering of phonons. That scattering would lower the lattice's part, above all where the spins are disordered. In our test at 300 K, MnF₂, MnO and MnTe, and NiO and Fe₂O₃ with a U, came out at 0.7 to 1.4 times their measured conductivities, but Cr₂O₃ at 3.4 times.", "An element's sites are numbered in the order in which the structure lists them.", "Wavevectors q are in the reciprocal axes of the conventional cell.", "The vibrations are calculated without spin–orbit coupling, which can shift them with such heavy atoms.", "The remaining notes are on the crystal's structure and ground state.", "In our tests on five chlorides and bromides, the gap in r²SCAN with a U was up to 1.5 eV too narrow.", "With spin–orbit coupling a gap in r²SCAN+U+rVV10 is usually too narrow, so it needn't be nearer the real one than the gap without.", "r²SCAN+U+rVV10 can choose the wrong magnetic order, or give one to a crystal that really has none."], "caution": "Some of these results are doubtful; see the notes after them.", "values": {"conductivity_W_per_m_K": null}, "structure": {"cell": {"a": 9.253, "b": 3.98, "c": 14.958}, "sites": [["Tl", "4c", 0.0574, 0.25, 0.1717], ["Fe", "4c", 0.3398, 0.25, 0.9464], ["Br", "4c", 0.2252, 0.25, 0.7929], ["Br", "4c", 0.3256, 0.25, 0.5041], ["Br", "4c", 0.4743, 0.25, 0.1015]], "relaxed_in": "r²SCAN+U+rVV10 (U = 2.5 eV on Fe)", "starting_structure": "a calculated one from the Materials Project"}, "ground_state": {"method": "r²SCAN+U+rVV10", "program": "dft", "energy_above_hull_meV_per_atom": 0, "magnetic_order": "antiferromagnetic"}, "notes_on_the_results": {"notes": ["The conductivity isn't settled, since in displacements as large as thermal motion's at 600 K the cubic forces are 33.6% of the harmonic ones, and we trust force constants of the lattice at rest only up to 30%. The fitted force constants give no imaginary phonon.", "Its phonons' widths are on average 12.9% of their frequencies, where we trust this perturbation theory only up to 8%. Without four-phonon scattering, whose calculated rates are unsure once they are so high, the mean width would be 8.2%. The solution itself came to 0.35 W/(m K), as a mean over directions. That and the figures below may be far off, and count as no values. In our tests, crystals that were too anharmonic mostly came out at 0.4 to 0.9 times their measured conductivities, but CuI at 4 times. The force constants were fitted to the forces in 70 randomly displaced supercells, with Born charges found by perturbation theory with PBEsol+U, on the crystal as relaxed in that, with a U of 3.5 eV on Fe.", "By direction, the solution came to 0.30 W/(m K) along a, 0.49 along b and 0.27 along c.", "The heat capacity is 1.49 MJ/(m³ K). In displacements as large as classical thermal motion's, the cubic forces are 34% of the harmonic ones. The strongest bonds set that figure, which says little of a loosely held atom. Over all the modes, most of which carry little heat, the phonons' widths are on average 12.9% of their frequencies, and would be 8.2% without four-phonon scattering. Four-phonon collisions make 24% of the scattering of those that carry the heat.", "Half of the heat is carried by phonons below 22 cm⁻¹, and nine tenths below 97, in a spectrum that reaches 227 and whose widest gap runs from 186 to 201. Half is carried by free paths of over 5.3 nm, in modes that hold 0.67% of the heat capacity. Half is carried by phonons that are faster than 1.2 km/s, and half by those that live longer than 4.0 ps. These medians follow whichever modes still carry the heat, so more scattering can raise them.", "By frequency, in steps of 20 cm⁻¹ from zero, the shares of the heat are 44, 27, 8, 7, 4, 4 and 1%, with 5% above 140. By branch, counted from the lowest at each wavevector, the first 6 carry 26, 16, 13, 3, 9 and 1%, and the other 54 together 32%.", "These are the 8 modes with the largest shares of the heat on this mesh of 315 wavevectors, each with its number of equivalent wavevectors, its frequency, speed and lifetime, and their joint share: branch 3 at q = (1/7, 0, 0), ×2, 12 cm⁻¹, 2.2 km/s, 20 ps, 3.7%; branch 3 at q = (0, 1/15, 0), ×2, 16 cm⁻¹, 2.6 km/s, 13 ps, 3.7%; branch 1 at q = (1/7, 1/15, 0), ×4, 10 cm⁻¹, 1.2 km/s, 29 ps, 3.2%; branch 1 at q = (0, 1/15, 0), ×2, 9 cm⁻¹, 1.6 km/s, 26 ps, 2.9%; branch 1 at q = (1/7, 1/15, 1/3), ×8, 14 cm⁻¹, 1.4 km/s, 8.9 ps, 2.6%; branch 5 at q = (1/7, 0, 1/3), ×4, 24 cm⁻¹, 2.4 km/s, 4.7 ps, 2.5%; branch 1 at q = (0, 1/15, 1/3), ×4, 14 cm⁻¹, 1.4 km/s, 13 ps, 2.3%; branch 2 at q = (1/7, 1/15, 0), ×4, 12 cm⁻¹, 1.5 km/s, 14 ps, 2.3%. The modes nearest Γ also stand for the longer waves that the mesh misses, so their shares, and those of the lowest frequencies, depend on the mesh. The four-phonon rates are sampled at random, so the lifetime and share of a mode that is scattered mostly that way can be far off.", "It would be 19% higher without four-phonon scattering, the same with one isotope of each element, and the same by relaxation times, which treat every collision as resisting the flow. Tunnelling between modes gives 46% of it, or 0.16 W/(m K), which is left out of the shares of the heat above. Our own correction for the longest sound waves, which phono3py's mesh samples poorly, gives 8% of the conductivity. In grains of 100 nm, whose walls scatter every phonon, it is 0.33 W/(m K), or 94% as much. That includes 0.16 W/(m K) of tunnelling, which was calculated again with the walls' scattering added to the modes' widths. Of the heat in those grains, tunnelling aside, half is carried below 24 cm⁻¹ and nine tenths below 104, and the lowest three branches carry 51%. With tunnelling, the conductivity within such a grain is 0.28 W/(m K) along a, 0.46 along b and 0.25 along c. Tunnelling isn't calculated again for the mean values without four-phonon scattering and with one isotope of each element, but is held at 0.16 W/(m K).", "By the fitted force constants, the lowest optical mode at Γ is 25 cm⁻¹, moving the atoms mostly along a, with 89% of its kinetic energy on Tl and 11% on Br (10% on Br1); and the lowest mode of the waves that double the cell, at q = (0, 0, 1/2), is 16 cm⁻¹, moving the atoms mostly along a, with 50% of its kinetic energy on Tl and 41% on Br (14% on Br1 and 14% on Br2). Under 40 cm⁻¹ the fit can be off by tens of cm⁻¹, and can hide a weak instability. A mode can be low because its atoms are heavy, so these shares needn't show which atom is held most loosely.", "At 600 K its phonons are strongly damped. Heat then also shifts their frequencies, which is left out, and can change the value by a third or more.", "A separate calculation of its harmonic spectrum, by frozen waves, found no imaginary mode at its own wavevectors."]}, "run_times": {"this_property": ["Drawing of randomly displaced supercells: 1 s on 4 vCPUs (AMD EPYC).", "r²SCAN+U+rVV10 single point, 74 runs (spin-polarised): from 39 s (60 atoms, 2 k-points) to 5.9 min (80 atoms, 2 k-points) on 16 vCPUs (AMD EPYC), summing to 2.2 h.", "PBEsol+U single point, 4 runs (20 atoms, spin-polarised): from 17 s (12 k-points, light settings) to 33 s (20 k-points) on 4 vCPUs (AMD EPYC), summing to 90 s.", "PBEsol+U search for the lowest filling of the orbitals, 2 runs (20 atoms, 6 k-points, spin-polarised, light settings): 15 to 66 s each on 4 vCPUs (AMD EPYC).", "PBEsol+U relaxation, 2 runs (20 atoms, spin-polarised): 25 s (20 k-points, 6 steps) and 29 s (72 k-points, 2 steps) on 16 vCPUs (AMD EPYC).", "PBEsol+U single point with band energies, 3 runs (20 atoms, 72 k-points, spin-polarised): from 18 s (bands at 10 k-points) to 31 s (bands at 48 k-points) on 16 vCPUs (AMD EPYC), summing to 67 s.", "PBEsol+U DFPT permittivity and Born charges with their ground state (20 atoms, 36 k-points, 288-point k-mesh for the field's response in a reduced basis, spin-polarised): 5.5 min on 32 vCPUs (AMD EPYC).", "phono3py and FourPhonon, phonon Boltzmann transport with three-phonon scattering and randomly sampled four-phonon processes, after a fit of force constants to given forces (20 atoms, 315 three-phonon q-points): 4.1 min on 16 vCPUs (AMD EPYC).", "Together these used 40 vCPU-hours."]}}